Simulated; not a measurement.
{"formula": "MoRh2Ir", "space_group": "Ama2", "property": "orbital make-up of the electronic states", "method": {"name": "r²SCAN, with Löwdin's projections of the states", "program": "our DFT code", "known_error": "In our tests on 61 crystals, our DFT code and VASP agreed within 0.05 eV on a centre and 1 point on a share nine times in ten, but another choice of orbitals often changes a share by 10 to 60% of itself, and typically moves a centre by 0.1 eV, or by 0.3 for an early metal's d and 0.7 for a metal's p."}, "notes": ["Our DFT code projects the states on free atoms' orbitals, made orthogonal by Löwdin's method, and our own script averages over energy, so counts and shares are approximate.", "A shell's centre is the mean energy of the middle 80% of its filled states, over all its element's atoms, and its marks are the means around their 10% and 90% points. Its count includes its share of the bonds, so a formally empty shell has one too.", "Energies are from the Fermi level, and states are counted down to −12 eV, or −17 for Mo 4d. A shell may have gaps between its marks, so its centre is a mean and needn't be a level. Weight in a distant band can pull a mark far out, and the centre too.", "Densities of states are of both spins, and are converged to about 5%, except beside narrow peaks and in dips. Those at the Fermi level are averaged over about 0.1 eV, so beside a steep edge they take in its tail.", "The rest of the states lies in shells that aren't named, such as most elements' outer s, or in no orbital, as between the atoms. Most metals' empty p shells aren't projected on, so their neighbours' counts and shares take in part of that weight.", "These states are calculated without spin–orbit coupling, which would split Ir 5d."], "structure": {"cell": {"a": 4.357, "b": 9.467, "c": 5.479}, "sites": [["Mo", "4b", 0.25, 0.1661, 0], ["Rh", "4b", 0.25, 0.1663, 0.5014], ["Rh", "4b", 0.25, 0.4158, 0.2518], ["Ir", "4b", 0.25, 0.4165, 0.7529]], "relaxed_in": "r²SCAN", "starting_structure": "a calculated one from the Open Quantum Materials Database"}, "values": {"filled_shells": {"Mo 4d": {"electrons_per_atom": 5.1, "centre_eV": -3.5, "lower_mark_eV": -6.2, "upper_mark_eV": -1.0}, "Rh 4d": {"electrons_per_atom": 8.2, "centre_eV": -3.48, "lower_mark_eV": -5.9, "upper_mark_eV": -1.2}, "Ir 5d": {"electrons_per_atom": 7.8, "centre_eV": -3.95, "lower_mark_eV": -6.3, "upper_mark_eV": -1.3}}, "states_at_the_fermi_level_per_eV_per_atom": 0.72, "mean_states_per_eV_per_atom_in_ranges_from_the_fermi_level": {"−1.5 to 0 eV": 0.77, "−0.3 to 0 eV": 0.6, "0 to 0.3 eV": 0.79, "0 to 1.5 eV": 1.09}, "shares_at_the_fermi_level_percent": {"Rh 4d": 50, "Mo 4d": 24, "Ir 5d": 20, "the rest": 6}, "states_at_the_fermi_level_per_eV_per_atom_of_its_element": {"Mo 4d": 0.7, "Rh 4d": 0.73, "Ir 5d": 0.58}}, "ground_state": {"method": "r²SCAN", "program": "our DFT code", "energy_above_hull_meV_per_atom": 0, "magnetic_order": "none"}, "notes_on_the_results": {"notes": ["Within 1.5 eV of the Fermi level the density of states, per eV and atom and averaged over about 0.1 eV, is highest (1.54) at −1.40 eV. Within 1.5 eV of the Fermi level it is lowest (0.49) at −0.70 eV."]}, "run_times": {"this_property": ["Our DFT code, r²SCAN single point with density of states (8 atoms, 8×8×8 k-mesh, 2,940-point k-mesh for the density of states): 37 s on 16 vCPUs (AMD EPYC)."]}}